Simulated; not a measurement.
{"property": "core-level binding energies and their shifts (XPS)", "surface": "bare NiAl(110)", "species": "CO (carbon monoxide), adsorbed whole. Its C is bonded to 1 Ni of the surface.", "structure_from": "r²SCAN+rVV10 in our DFT code relaxed it, after a search with a learned potential. It's the lowest structure found in which the adsorbate stays whole, and its reactions, which may lead lower, weren't searched for. In that functional it lies at -1.44 eV from the clean slab and the free adsorbate.", "series": ["Core levels after adsorption of light diatomic gases on bare NiAl(110), changing the molecule", "Core levels after adsorption of CO on bare silicides and aluminides, changing the compound"], "slab": "The slab was cut from the bulk crystal, with 4 atomic layers. The lowest 2 are held at the bulk's places. Here its cell has 32 Ni, 32 Al, C and O in all, on 0.92 nm², which makes 1.08 of the added species per nm².", "definition": "A binding energy is the energy that takes one electron out of that atom's core shell, with the other electrons relaxed and the nuclei held, as in the main line of an X-ray photoelectron spectrum (XPS). It counts from the Fermi level. For a shift from a gas, the clean face's work function is added. A shift is this line less the other, so that a positive one is a higher binding energy. Its initial-state part is the change in the depth of the shell's Kohn–Sham level without a hole, and its final-state part is the rest, which is negative where the hole is better screened. Satellites, multiplets and vibrations are left out.", "method": "Plane-wave PAW DFT in VASP 6.6.1, in r²SCAN, RPBE and PBEsol, all on that one structure, with a cutoff of 450 eV, real-space projectors, Gaussian smearing of 0.15 eV, a Γ-centred 3×3 mesh, and the Coulomb kernel cut off across the vacuum. The PAW files are Ni, Al_GW, C and O. Each energy is the difference of two self-consistent total energies, with and without the hole (ΔSCF). The hole is spherical and has no spin, and the rest of the core is frozen. The runs have no spin. The electron goes to the Fermi level. Our own classical correction, for a charge and its mirror image with the calculated dipole, takes out the repulsion of the hole's periodic images. Charges are Bader's, from critic2, and count the hole's own. They're only a rough guide to a shift, since a hole makes its atom's basin swell, and the border between two atoms of one element moves easily. So a species' gain of Bader electrons overstates what the hole draws from the slab, most of all where its atom is bonded to the surface. A bond here is a distance within about 0.4 Å of the sum of two covalent radii.", "scale": "The calculation gives only differences, so each functional is made to match one measured line of each element, which no shift depends on: C 1s at 290.84 eV in CH4 gas (as given by Wang and Chong, 2025); O 1s at 539.9 eV in H2O gas (as given by Ozaki et al., 2016); Ni 2p3/2 at 852.8 eV from the Fermi level in NiAl (as given by Hsu et al., 1988); Al 2p3/2 at 72.7 eV from the Fermi level in aluminium (as given by Preobrajenski et al., 2021).", "known_errors": "Our lab check was on faces of metals, clean and with atoms or small molecules. r²SCAN missed 19 measured shifts of the substrate's own top atoms by 0.07 eV on average, or 20% of their mean size (RPBE by 0.06 eV and PBEsol by 0.06 eV), and by 0.1 at most, and had the right sign in 15 of the 15 of 0.2 eV or more. It missed 34 binding energies by 0.20 eV on average, or 0.05% (RPBE by 0.26 eV and PBEsol by 0.27 eV), and by 0.7 at most. In a change of those from one species or surface to another it missed by 0.29 eV, or 23% of the changes' mean size. That met our own marks. It had no case like this one, with such a species on this sort of substrate, so these values' errors may be larger. The scale of Al is set in a metallic crystal, and carries over to other materials less well. On such scales r²SCAN's binding energies of gases were off from measurements by -0.1 to +0.1 eV for Sn, -1.2 to -0.3 eV for Ti, -1.1 to -0.3 eV for Cr, +0.3 to +0.4 eV for Fe and +0.2 to +0.9 eV for Co (at most 0.3%), and no other element was tested. A distance between such a line and another element's has that error too, and shifts between like compounds should be surer. On the molecules by which we chose the PAW files, r²SCAN's shifts differed on average from those of all-electron PySCF, whose whole core relaxes, by 0.05 eV for C (1%; 10 molecules; 0.03 eV in the final-state part alone), 0.03 eV for O (2%; 8 molecules; 0.05 eV in the final-state part alone), 0.08 eV for Ni (8%; 3 molecules; 0.23 eV in the final-state part alone) and 0.15 eV for Al (6%; 6 molecules; 0.09 eV in the final-state part alone). In tests on Al, Cu or Ru, a line moved by 0.02 eV on average and 0.07 at most with the holes twice as far apart, at the same coverage (6 holes, in PBEsol); by 0.01 eV on average and 0.02 at most with a finer k-mesh (6 holes, in PBEsol); by 0.04 eV on average and 0.14 at most with a cutoff of 600 eV and exact projectors (6 holes, in r²SCAN). At the top of a tall species the holes' distance moved one by 0.11 eV. No thicker slab of a metal was tested. No shift of a surface species from a free molecule was checked against measurements, and such a one also has the error of the face's vacuum level. The lines are for this coverage, and include the field of the species in the other cells. In three PBEsol tests outside metals, a quarter of the coverage moved a line by 0.14 to 0.37 eV, or 14 to 27% of the species' change to the vacuum level. A line also depends on its structure: bonds 0.02 Å shorter moved one molecule's Hf 4f by 0.22 eV.", "substrate": {"about": "Its own lines are of a hole in a supercell of 128 atoms of the bulk crystal, at the slab's calculated lattice. The scales' crystals have lattices of their own, so even a pure metal's line can differ a little from the one that sets its scale.", "binding_energy_eV": {"Ni 2p3/2": {"r²SCAN": 852.87, "RPBE": 852.87, "PBEsol": 852.87}, "Al 2p3/2": {"r²SCAN": 72.42, "RPBE": 72.48, "PBEsol": 72.46}}, "clean_face's_work_function_eV": {"r²SCAN": 4.83, "RPBE": 4.62, "PBEsol": 4.81}, "work_function_with_the_species_in_r²SCAN_eV": 4.92}, "lines": [{"line": "C 1s", "atom": "C1", "which_is": "C in CO, bonded to O, and to Ni of the surface", "atoms_like_it_with_itself": 1, "bond_lengths_ang": {"O": [1.15], "surface Ni": [1.75]}, "height_over_the_clean_face's_outermost_heavy_atom_ang": 1.8, "binding_energy_eV": {"r²SCAN": 286.17, "RPBE": 286.0, "PBEsol": 286.21}, "shifts": [{"from": "free CO's C bonded to O", "eV": {"r²SCAN": -5.35, "RPBE": -5.5, "PBEsol": -5.37}, "initial-state_part_in_r²SCAN_eV": 0.71, "final-state_part_in_r²SCAN_eV": -6.06}], "in_r²SCAN": {"bader_charge_without_and_with_the_hole_e": [0.89, 0.19], "species'_gain_of_bader_electrons_with_the_hole": 1.09, "correction_for_the_hole's_images_already_included_eV": 0.0}}, {"line": "O 1s", "atom": "O2", "which_is": "O in CO, bonded to C", "atoms_like_it_with_itself": 1, "bond_lengths_ang": {"C": [1.15]}, "height_over_the_clean_face's_outermost_heavy_atom_ang": 2.9, "binding_energy_eV": {"r²SCAN": 532.39, "RPBE": 532.35, "PBEsol": 532.44}, "shifts": [{"from": "free CO's O bonded to C", "eV": {"r²SCAN": -5.43, "RPBE": -5.59, "PBEsol": -5.49}, "initial-state_part_in_r²SCAN_eV": -0.43, "final-state_part_in_r²SCAN_eV": -5.0}], "in_r²SCAN": {"bader_charge_without_and_with_the_hole_e": [-1.14, -0.73], "species'_gain_of_bader_electrons_with_the_hole": 0.97, "correction_for_the_hole's_images_already_included_eV": -0.02}}, {"line": "Ni 2p3/2", "atom": "Ni3", "which_is": "surface Ni bonded to 6 Al and 4 Ni, and to C of the species", "atoms_like_it_with_itself": 1, "bond_lengths_ang": {"Al": [2.52, 2.52, 2.52, 2.52, 2.54, 2.54], "Ni": [2.9, 2.9, 2.91, 2.92], "species C": [1.75]}, "height_over_the_clean_face's_outermost_heavy_atom_ang": 0.0, "binding_energy_eV": {"r²SCAN": 853.71, "RPBE": 853.66, "PBEsol": 853.64}, "shifts": [{"from": "the substrate's own line", "eV": {"r²SCAN": 0.84, "RPBE": 0.79, "PBEsol": 0.77}, "initial-state_part_in_r²SCAN_eV": 0.93, "final-state_part_in_r²SCAN_eV": -0.09}], "in_r²SCAN": {"bader_charge_without_and_with_the_hole_e": [-1.22, -0.54], "correction_for_the_hole's_images_already_included_eV": 0.0}}], "agreement_of_the_functionals": {"shifts_whose_sign_they_agree_on": 3, "shifts_whose_sign_they_disagree_on": 0, "their_mean_span": "0.13 eV, or 3% of the shifts' mean size"}, "clean_face's_top_atoms'_binding_energies_in_r²SCAN_eV": ["Ni bonded to 6 Al and 4 Ni, 0.2 Å deep: 852.50", "Ni bonded to 8 Al and 6 Ni, 2.1 Å deep: 852.83"], "structure": {"about": "In Å, with z along the outward normal. The atoms with lines are numbered, and the rest of the species and the slab's nearest atoms follow.", "cell_ang": [[11.43, 0.0, 0.0], [-5.715, 8.082, 0.0], [0.0, 0.0, 20.0]], "atoms": ["C1 0.00 0.00 0.00", "O2 0.00 0.00 1.15", "Ni3 0.00 0.00 -1.75", "Al 1.46 -2.06 -1.81", "Al -1.47 2.05 -1.81", "Al 1.46 2.05 -1.82", "Al -1.47 -2.05 -1.82", "Al -1.43 0.00 -3.85", "Al 1.42 -0.01 -3.85", "Ni 0.00 -2.00 -3.86", "Ni -0.01 1.99 -3.86", "Ni 2.90 0.00 -1.99", "Ni -2.91 -0.01 -1.99"]}, "run_times": ["the ground state of a slab in VASP, in PBEsol and then RPBE and then r²SCAN (66 atoms): 727 s on 16 vCPUs (Intel Xeon).", "a core hole of a slab in VASP, in PBEsol and then RPBE and then r²SCAN, 3 runs (66 atoms): 897 to 1,113 s each on 16 vCPUs (AMD EPYC, Intel Xeon)."]}